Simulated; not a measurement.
{"formula": "Mg6RhBi2", "space_group": "Immm", "property": "Bader charges", "method": {"name": "r²SCAN+rVV10, with Bader's analysis of the density", "program": "our DFT code", "known_error": "In our tests on over 100 crystals, our DFT code's and VASP's mean charges of an element differed by 0.01 e in the median, and by about 0.3 e at most, in perchlorates, where our DFT code's match a calculation with all the electrons."}, "notes": ["Sites are numbered by element in the order of the structure's list, and are given only where an element's atoms differ by 0.05 e or more.", "A Bader charge is not an oxidation state: in a salt it's usually smaller, and in an alloy it also counts how the atoms share the space.", "Our own script averages the atoms' charges, and gives any maximum of the density on a bond between two like atoms of a non-metal or metalloid to those atoms.", "Electrons between the atoms, as in an electride, count as an atom's unless the density has a maximum there.", "The values leave out spin–orbit coupling."], "caution": "The crystal's structure or ground state is in some doubt; see the notes after the results.", "structure": {"cell": {"a": 4.614, "b": 6.989, "c": 13.948}, "sites": [["Mg", "4g", 0, 0.2055, 0], ["Mg", "8l", 0, 0.2661, 0.3564], ["Rh", "2b", 0, 0.5, 0.5], ["Bi", "4j", 0.5, 0, 0.325]], "relaxed_in": "r²SCAN+rVV10", "starting_structure": "a calculated one from the Alexandria database"}, "values": {"mean_charges_e": {"Mg": 1.46, "Rh": -4.21, "Bi": -2.27}, "charges_of_unlike_sites_e": {"Mg1": 1.42, "Mg2": 1.48}, "mean_basin_volumes_Å3": {"Mg": 8.5, "Rh": 58.2, "Bi": 57.8}}, "ground_state": {"method": "r²SCAN+rVV10", "program": "our DFT code", "energy_above_hull_meV_per_atom": 61, "magnetic_order": "none"}, "notes_on_the_results": {"notes": ["The remaining notes are on the crystal's structure and ground state.", "Another structure of this formula, one from Alexandria in space group P-62m, lies 40 meV per atom below the crystal."]}, "run_times": {"this_property": ["Our DFT code, r²SCAN+rVV10 single point with Bader charges (9 atoms, 432 k-points): 16 s on 16 vCPUs (AMD EPYC)."]}}